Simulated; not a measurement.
{"formula": "AcBiSnO6", "space_group": "P-31c", "property": "orbital make-up of the electronic states", "method": {"name": "r²SCAN, with Löwdin's projections of the states", "program": "our DFT code", "known_error": "In our tests on 61 crystals, our DFT code and VASP agreed within 0.05 eV on a centre and 1 point on a share nine times in ten, but another choice of orbitals often changes a share by 10 to 60% of itself, and typically moves a centre by 0.1 eV, or by 0.3 for an early metal's d and 0.7 for a metal's p."}, "notes": ["Our DFT code projects the states on free atoms' orbitals, made orthogonal by Löwdin's method, and our own script averages over energy, so counts and shares are approximate.", "A shell's centre is the mean energy of the middle 80% of its filled states, over all its element's atoms, and its marks are the means around their 10% and 90% points. Its count includes its share of the bonds, so a formally empty shell has one too.", "What a shell has below the lowest energy that is counted, as in the 2s bands of N, O and F, is left out, so its count can be short.", "Energies are from the valence-band top, and states are counted down to −12 eV, or −17 for Bi 6s and Sn 5s. A shell may have gaps between its marks, so its centre is a mean and needn't be a level. Weight in a distant band can pull a mark far out, and the centre too.", "The shares of the highest filled and the lowest empty state are means over any states that are degenerate with them. Those within 0.3 eV can differ, since a flatter band nearby can outweigh that state.", "The rest of the states lies in shells that aren't named, such as most elements' outer s, or in no orbital, as between the atoms. Most metals' empty p shells aren't projected on, so their neighbours' counts and shares take in part of that weight.", "The d shell of Ac is wide enough to take in part of the neighbours' states, so its weight in the filled states can be too high.", "The f shell of Ac is empty in the free atom, so its count is mixed in from other states, and its weight in the filled states depends much on the projection.", "These states are calculated without spin–orbit coupling, which would split Bi 6p and Sn 5p.", "The remaining notes are on the crystal's structure and ground state.", "The gap of an oxide of Zn, Cd, In or tetravalent Sn in r²SCAN is often half the real one."], "values": {"filled_shells": {"Bi 6s": {"electrons_per_atom": 1.0, "centre_eV": -8.18, "lower_mark_eV": -9.0, "upper_mark_eV": -7.7}, "Bi 6p": {"electrons_per_atom": 1.1, "centre_eV": -3.47, "lower_mark_eV": -4.1, "upper_mark_eV": -2.1}, "Ac 6d": {"electrons_per_atom": 0.9, "centre_eV": -2.03, "lower_mark_eV": -4.2, "upper_mark_eV": -0.7}, "Ac 5f": {"electrons_per_atom": 0.4, "centre_eV": -1.54, "lower_mark_eV": -4.9, "upper_mark_eV": -0.3}, "Sn 5s": {"electrons_per_atom": 0.6, "centre_eV": -5.43, "lower_mark_eV": -7.3, "upper_mark_eV": -5.1}, "Sn 5p": {"electrons_per_atom": 0.9, "centre_eV": -3.08, "lower_mark_eV": -4.1, "upper_mark_eV": -1.8}, "O 2p": {"electrons_per_atom": 5.0, "centre_eV": -1.57, "lower_mark_eV": -4.5, "upper_mark_eV": -0.3}}, "shares_within_0.3_eV_of_the_valence_band_top_percent": {"O 2p": 95, "Ac 5f": 1, "Ac 6d": 1, "the rest": 3}, "shares_within_0.3_eV_of_the_conduction_band_bottom_percent": {"O 2p": 43, "Bi 6s": 22, "Sn 5s": 5, "Ac 5f": 1, "the rest": 29}, "shares_of_the_highest_filled_state_percent": {"O 2p": 96, "the rest": 4}, "shares_of_the_lowest_empty_state_percent": {"O 2p": 39, "Bi 6s": 20, "Sn 5s": 5, "the rest": 36}}, "structure": {"cell": {"a": 5.493, "c": 10.813}, "sites": [["Bi", "2c", "1/3", "2/3", 0.25], ["Ac", "2b", 0, 0, 0], ["Sn", "2d", "2/3", "1/3", 0.25], ["O", "12i", 0.0044, 0.3721, 0.6429]], "relaxed_in": "r²SCAN", "starting_structure": "a calculated one from the Alexandria database"}, "ground_state": {"method": "r²SCAN", "program": "our DFT code", "energy_above_hull_meV_per_atom": 0, "magnetic_order": "none"}, "run_times": {"this_property": ["Our DFT code, r²SCAN single point with density of states (18 atoms, 108 k-points, 720-point k-mesh for the density of states): 17 s on 16 vCPUs (AMD EPYC)."]}}